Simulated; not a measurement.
{"formula": "SrGe4O9", "space_group": "P321", "property": "Seebeck coefficient against doping and temperature", "of": {"carriers": "holes"}, "method": {"name": "Boltzmann equation at a constant relaxation time, on r²SCAN's bands with spin–orbit coupling", "program": "The DFT code and BoltzTraP2 26.3.1", "known_error": "In our only tests with gaps over 1 eV in r²SCAN, on three oxides and TiCoSb, whose gaps reach 2.2 eV, it fell short of all 14 measured coefficients, typically by a third. Our checks add no k-points between the lines that a note describes, so a value can occasionally be off by several times what they show, above all where many bands cross near an edge, as in a supercell."}, "notes": ["Each mass is that of one parabolic band with as many holes and the same conductivity or Seebeck coefficient.", "While one sign of carrier conducts, the coefficient depends on how the relaxation time changes with energy, and not on its length. The second set of values has scattering in proportion to the density of states, which in doped crystals missed measurements by more, nearly always falling short, and sometimes had the wrong sign.", "Doping only moves the Fermi level in the static crystal's bands, which is crude at 10²¹ per cm³. Phonon drag and polarons are left out, and whether the crystal can be so doped or so heated isn't calculated.", "The remaining notes are on the crystal's structure and ground state.", "The gap in r²SCAN is typically 20 to 30% too narrow, by our tests."], "caution": "Some of these results are doubtful; see the notes after them.", "structure": {"cell": {"a": 11.376, "c": 4.77}, "sites": [["Sr", "3e", 0.3273, 0, 0], ["Ge", "1a", 0, 0, 0], ["Ge", "2d", "1/3", "2/3", 0.1077], ["Ge", "3f", 0.8204, 0, 0.5], ["Ge", "6g", 0.1499, 0.659, 0.6008], ["O", "3f", 0.5111, 0, 0.5], ["O", "6g", 0.0608, 0.1545, 0.237], ["O", "6g", 0.1101, 0.785, 0.7057], ["O", "6g", 0.1799, 0.5776, 0.8787], ["O", "6g", 0.2499, 0.5106, 0.3287]], "relaxed_in": "r²SCAN", "starting_structure": "a measured one from the Crystallography Open Database"}, "values": {"net_doping_per_cm3": [1e+18, 1e+19, 1e+20, 1e+21], "seebeck_coefficient_microvolt_per_K": {"300 K": [803, 605, 406, 203], "600 K": [832, 634, 435, 234], "900 K": [860, 662, 463, 264]}, "seebeck_coefficient_with_scattering_by_density_of_states_microvolt_per_K": {"300 K": [813, 614, 416, 215], "600 K": [840, 642, 443, 242], "900 K": [865, 667, 468, 269]}, "seebeck_coefficient_by_axis_microvolt_per_K": {"a": {"300 K": [812, 613, 415, 218], "600 K": [878, 680, 481, 284], "900 K": [919, 721, 522, 325]}, "c": {"300 K": [803, 604, 405, 202], "600 K": [828, 629, 431, 229], "900 K": [852, 654, 455, 255]}}, "conductivity_over_relaxation_time_1e18_per_ohm_m_s": {"300 K": [0.0039, 0.039, 0.39, 3.7], "600 K": [0.0026, 0.025, 0.25, 2.4], "900 K": [0.0018, 0.018, 0.18, 1.8]}, "conductivity_over_relaxation_time_by_axis_1e18_per_ohm_m_s": {"a": {"300 K": [0.00043, 0.0043, 0.043, 0.41], "600 K": [0.00035, 0.0035, 0.035, 0.34], "900 K": [0.00033, 0.0033, 0.033, 0.33]}, "c": {"300 K": [0.011, 0.11, 1.1, 10], "600 K": [0.0069, 0.069, 0.69, 6.5], "900 K": [0.0049, 0.049, 0.49, 4.6]}}, "fermi_level_below_the_valence_band_top_eV": {"300 K": [-0.2, -0.14, -0.08, -0.01], "600 K": [-0.43, -0.31, -0.19, -0.07], "900 K": [-0.68, -0.5, -0.32, -0.14]}, "conductivity_mass_in_electron_masses": {"300 K": [7.2, 7.2, 7.2, 7.6], "600 K": [11, 11, 11, 12], "900 K": [15, 15, 15, 16]}, "seebeck_mass_in_electron_masses": {"300 K": [11, 11, 11, 9.9], "600 K": [6.9, 6.9, 6.9, 6.4], "900 K": [5.7, 5.7, 5.7, 5.5]}, "highest_power_factor_over_relaxation_time_1e10_W_per_m_K2_s": {"300 K": 15, "600 K": 13, "900 K": 12}, "doping_at_that_power_factor_per_cm3": {"300 K": 1e+21, "600 K": 1e+21, "900 K": 1e+21}, "seebeck_coefficient_at_that_power_factor_microvolt_per_K": {"300 K": 203, "600 K": 234, "900 K": 264}, "gap_of_these_bands_eV": 4.05}, "ground_state": {"method": "r²SCAN", "program": "dft", "energy_above_hull_meV_per_atom": 0, "magnetic_order": "none"}, "notes_on_the_results": {"notes": ["The holes are so heavy that they may hop rather than move in bands, which the calculation assumes.", "The bands have a gap of 4.05 eV, against a gap of 4.05 eV without spin–orbit coupling.", "Within 0.3 eV of their top, the valence bands have maxima at a point near k = (0, 0, 0.35) (2 valleys, in one spin–orbit branch), at M (one valley), at a point near k = (0.39, 0, 0.32) (2 valleys, in one spin–orbit branch, 0.01 eV lower), at K (one valley, shared by 2 bands, 0.01 eV lower) and further off at other points. Here k is in the reciprocal axes of the conventional cell. Valleys with a barrier of under 15 meV between them count as one. Where the coupling parts the spins, a valley that is named for a point may lie beside it. Where two bands cross, the interpolation can make the crossing look like a valley.", "The sums count the calculated bands' states within 1.2 eV of the band edges, with BoltzTraP2's limit on the Fermi function's argument (fd._FD_XMAX) set to 60. For the second set, our script finds the mean squared velocity at each energy in bins of 0.005 meV, on up to eight randomly shifted k-meshes.", "BoltzTraP2 interpolated the bands from 616 k-points that symmetry leaves distinct, and misses further points near the edges by about 2 meV. The crystal's lattice planes lie up to 9.9 Å apart, so each k-point near a band edge was put on a line of 16 across the zone, at right angles to those planes. As a check, the sums were repeated with lines of half as many, with other random shifts. That changes the given tables of Seebeck coefficients and conductivities by 1% or less, with a coefficient's size taken as at least 86 μV/K and at most 500.", "The values without an axis are for grains of all orientations side by side. It can conduct under 5% as well in the plane of a and b as it does at best, so the coefficient there is of little use.", "The highest power factor is sought among the dopings of 10¹⁷ to 10²¹ per cm³ that give the coefficient the carriers' own sign, and leave the Fermi level within 0.5 eV of the gap. At 300, 600 and 900 K it is still rising at one of those limits."]}, "run_times": {"this_property": ["r²SCAN+SOC single point with band energies, 8 runs (42 atoms, 20 k-points): from 81 s (bands at 15 k-points) to 22 min (bands at 110 k-points) on 16 vCPUs, summing to 66 min.", "BoltzTraP2, band interpolation and Boltzmann transport, 2 runs (42 atoms, 58 bands): 33 s (270 irreducible k-points) and 39 s (616 irreducible k-points) on 4 vCPUs (AMD EPYC).", "BoltzTraP2, band interpolation and search for valleys (42 atoms, 58 bands, 70 irreducible k-points): 3 s on 4 vCPUs (AMD EPYC).", "Together these used 18 vCPU-hours."]}}